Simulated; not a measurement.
{"formula": "Ba2La2ZnW2O12", "space_group": "R-3", "property": "quasiparticle band gap", "method": {"name": "G₀W₀ from r²SCAN, without phonons or spin–orbit coupling, but for the values that name the coupling", "program": "dft", "known_error": "In our tests on 47 oxides of early transition metals, G₀W₀ from r²SCAN was nearly always too wide: by 0.3 eV on average against ten band gaps, and by 1.2 against 37 edges of absorption. With Ti, V or Cr that is probably partly because our basis is incomplete."}, "notes": ["r²SCAN puts the empty f levels of La among the d levels and mixes the two, which GW on fixed orbitals can't undo. Where those states form the conduction bottom, the gap can come out too wide. In our tests on eleven such crystals, a start from HSE06 gave from 0.7 eV less to 0.5 more than one from r²SCAN, and 0.2 less in the median, where in other wide gaps it gives 0.2 to 0.5 more.", "For the gap with spin–orbit coupling, each band edge is moved as the coupling moves it in r²SCAN.", "Excitons absorb light below this gap: by some tens of meV in a covalent semiconductor, by up to several tenths of an eV in an oxide, and by 1 to 4 eV where molecular ions or separate groups, such as NO₂⁻ or VO₄³⁻, hold them.", "The DFT code gives the quasiparticle levels, and our own scripts extrapolate them in plane waves and k-points and interpolate them onto a denser mesh of k-points.", "Coordinates of k are in the reciprocal axes of the conventional cell."], "structure": {"cell": {"a": 5.698, "c": 27.456}, "sites": [["Ba", "6c", 0, 0, 0.1338], ["La", "6c", 0, 0, 0.293], ["Zn", "3a", 0, 0, 0], ["W", "6c", 0, 0, 0.4185], ["O", "18f", 0.0084, 0.4662, 0.1175], ["O", "18f", 0.0283, 0.4476, 0.2949]], "relaxed_in": "r²SCAN", "starting_structure": "a calculated one from the Open Quantum Materials Database"}, "values": {"band_gap_eV": 5.21, "gap_type": "direct, or nearly so", "valence_top_at": "zone-boundary point k = (0.5, 0, 0.5)", "conduction_bottom_at": "zone-boundary point k = (0.5, 0, 0.5)", "least_direct_gap_eV": 5.21, "numerical_error_eV": 0.07, "quasiparticle_weight_at_valence_top": 0.77, "quasiparticle_weight_at_conduction_bottom": 0.8, "gap_between_the_same_states_in_r²SCAN_eV": 3.66, "gap_between_the_same_states_with_bare_exchange_eV": 14.1, "band_gap_with_spin_orbit_eV": 5.15, "least_direct_gap_with_spin_orbit_eV": 5.15}, "measured": ["Measured: band gap 3.75 eV (powder, diffuse reflectance)."], "ground_state": {"method": "r²SCAN", "program": "dft", "energy_above_hull_meV_per_atom": 4, "band_gap_eV": 3.66, "band_gap_with_spin_orbit_eV": 3.59, "magnetic_order": "none"}, "notes_on_the_results": {"notes": ["Other k-points, in another valley or along a flat band, lie so near an edge in energy that whether the gap is direct is too close to tell. Taken at face value, the valence band is 0.05 eV lower at the zone-boundary point k = (0, 0.5, 1) than at the zone-boundary point k = (0.5, 0, 0.5), and the conduction band is about as high at the zone-boundary point k = (0, 0.5, 1) as at the zone-boundary point k = (0.5, 0, 0.5).", "On 32 k-points, with the screening and the empty bands cut off at 100 eV, G₀W₀'s gap is an unconverged 5.12 eV. Extrapolating the mesh, from 8 and 32 points, changes that by 0.00 eV. Extrapolating the basis, by runs with harder PAW files and cutoffs of up to 260 eV on a coarser mesh, and by a remainder that is fitted to higher cutoffs in small cells, changes it by +0.09 eV. The numerical error is about ±0.07 eV, mostly from the basis."]}, "run_times": {"this_property": ["G₀W₀@r²SCAN quasiparticle energies with their ground state, 4 runs (19 atoms): from 16 s (4 k-points, 661 bands, 100 eV screening cutoff) to 69 s (4 k-points, 1,333 bands, 165 eV screening cutoff) on 4 vCPUs (AMD EPYC), summing to 2.5 min.", "G₀W₀@r²SCAN quasiparticle energies with their ground state, 2 runs (19 atoms): 32 s (32 k-points, 661 bands, 100 eV screening cutoff) and 51 s (4 k-points, 2,545 bands, 260 eV screening cutoff) on 16 vCPUs (AMD EPYC).", "r²SCAN single point with band energies, 2 runs (19 atoms, 32 k-points): 8 s (bands at 4 k-points) and 9 s (bands at 2 k-points) on 4 vCPUs (AMD EPYC).", "r²SCAN+SOC single point with band energies (19 atoms, 32 k-points, with a search for the band edges over many further k-points): 15 s on 16 vCPUs (AMD EPYC).", "Together these used 37 vCPU-minutes."]}}